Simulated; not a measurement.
{"formula": "Y3Rh4Ge4", "space_group": "Immm", "property": "Bader charges", "method": {"name": "r²SCAN, with Bader's analysis of the density", "program": "our DFT code", "known_error": "In our tests on over 100 crystals, our DFT code's and VASP's mean charges of an element differed by 0.01 e in the median, and by about 0.3 e at most, in perchlorates, where our DFT code's match a calculation with all the electrons."}, "notes": ["Sites are numbered by element in the order of the structure's list, and are given only where an element's atoms differ by 0.05 e or more.", "A Bader charge is not an oxidation state: in a salt it's usually smaller, and in an alloy it also counts how the atoms share the space.", "Our own script averages the atoms' charges, and gives any maximum of the density on a bond between two like atoms of a non-metal or metalloid to those atoms.", "Electrons between the atoms, as in an electride, count as an atom's unless the density has a maximum there."], "values": {"mean_charges_e": {"Y": 1.7, "Rh": -0.78, "Ge": -0.5}, "charges_of_unlike_sites_e": {"Y1": 1.75, "Y2": 1.67, "Ge1": -0.89, "Ge2": -0.1}, "mean_basin_volumes_Å3": {"Y": 14.6, "Rh": 19.6, "Ge": 18.8}}, "structure": {"cell": {"a": 4.071, "b": 7.083, "c": 13.685}, "sites": [["Y", "2a", 0, 0, 0], ["Y", "4j", 0.5, 0, 0.3724], ["Rh", "8l", 0, 0.3018, 0.326], ["Ge", "4h", 0, 0.1876, 0.5], ["Ge", "4i", 0, 0, 0.2187]], "relaxed_in": "r²SCAN", "starting_structure": "a calculated one from the Open Quantum Materials Database"}, "ground_state": {"method": "r²SCAN", "program": "our DFT code", "energy_above_hull_meV_per_atom": 40, "magnetic_order": "none"}, "notes_on_the_results": {"notes": ["The remaining notes are on the crystal's structure and ground state.", "Another structure of this formula, one built by analogy with a form of Ce₃Rh₄Ge₄, in space group Immm too but with its atoms arranged differently, lies 13 meV per atom below the crystal."]}, "run_times": {"this_property": ["Our DFT code, r²SCAN single point with Bader charges (11 atoms, 480 k-points): 48 s on 4 vCPUs (AMD EPYC)."]}}